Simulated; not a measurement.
{"formula": "YInO3", "space_group": "P6_3cm", "property": "thermal expansion", "method": {"name": "the quasi-harmonic approximation to first order (Grüneisen's relation), by finite displacements in r²SCAN", "program": "The DFT code for the forces and stresses, with our own scripts for the phonons and their sums", "known_error": "In our test of r²SCAN on 31 insulators without moments, mostly simple and all bonded in three dimensions, the mean coefficient near 300 K was typically 9% from the measured one, and nine in ten were within 20%, while the seven whose axes were compared, all uniaxial, were typically 1 × 10⁻⁶/K off along an axis and 4 at worst, which a crystal that expands more may exceed."}, "notes": ["The phonons are frozen waves at 2 special wavevectors, in supercells of up to 60 atoms, with the crystal pulled and pushed by up to 0.8%.", "The modes and the stiffness are kept as at 0 K, so above 300 K a real crystal's coefficient usually rises further than these do.", "The full quasi-harmonic approximation, which lets the crystal soften as it swells and here, as a simplification, takes each frequency as a straight line in the strain, tends to overshoot in insulators.", "The listed modes are at the volume of 0 K, and their Grüneisen parameters are for pressure from all sides. A single mode's is less sure than a group's, above all at a low frequency.", "Left out are defects, melting and other changes of phase, and any anharmonicity beyond the modes' shift with strain.", "A mean coefficient is over the directions, and at one temperature unless a range is named. The bulk moduli are Reuss's bound. Those at 0 and 300 K are the static lattice's at those temperatures' volumes, so they have only the softening that comes from swelling. The modes are grouped by frequency, and their Grüneisen parameters are weighted by heat capacity. Those, the thermal pressures and any compliances are at the volume of 0 K with zero-point motion, and the mean coefficient is the thermal pressure over three times the modulus there.", "The remaining notes are on the crystal's structure and ground state.", "The gap in r²SCAN is typically 20 to 30% too narrow, by our tests."], "caution": "The crystal's structure or ground state is in some doubt; see the notes after the results.", "values": {"mean_linear_expansion_at_300_K_1e-6_per_K": 6.8, "expansion_by_axis_at_300_K_1e-6_per_K": {"a": 7.2, "b": 7.2, "c": 5.8}, "thermal_pressure_by_axis_at_300_K_MPa_per_K": {"a": 3.1, "b": 3.1, "c": 3.1}, "compliances_at_0_K_per_TPa": {"S11 + S12": 4.02, "S13": -1.7, "S33": 5.23}, "mean_linear_expansion_by_temperature_1e-6_per_K": {"100 K": 2.3, "200 K": 5.3, "300 K": 6.8, "400 K": 7.5, "500 K": 7.8, "700 K": 8.2, "1000 K": 8.4, "1300 K": 8.5}, "mean_linear_expansion_from_300_to_1000_K_1e-6_per_K": 8.0, "fully_quasi_harmonic_expansion_at_300_K_1e-6_per_K": 6.9, "mean_gruneisen_parameter_at_300_K": 1.32, "mean_frequency_by_third_of_the_modes_cm-1": {"lowest": 141, "middle": 301, "highest": 514}, "gruneisen_parameter_by_third_of_the_modes": {"lowest": 0.9, "middle": 1.7, "highest": 1.5}, "part_of_mean_expansion_by_third_of_the_modes_1e-6_per_K": {"lowest": 1.8, "middle": 3.0, "highest": 2.0}, "thermal_pressure_at_300_K_MPa_per_K": 3.1, "zero_point_swelling_percent_of_volume": 0.65, "volume_at_300_K_Å3_per_atom": 14.14, "density_at_300_K_g_per_cm3": 5.91, "static_bulk_modulus_GPa": 158, "bulk_modulus_at_0_K_GPa": 155, "bulk_modulus_at_300_K_GPa": 153, "heat_capacity_at_constant_pressure_at_300_K_J_per_K_mol_atoms": 20.3, "specific_heat_at_300_K_J_per_g_K": 0.403, "calculated_wavevectors": [{"at": "A", "percent_of_zone": 25.0, "modes_as_cm-1_and_gruneisen_parameter": [[45, -0.3], [45, -0.3], [45, -0.3], [45, -0.3], [89, 1.7], [89, 1.7], [104, 0.1], [104, 0.1], [104, 0.1], [104, 0.1], [127, 1.3], [127, 1.3], [143, 1.5], [143, 1.5], [145, 0.1], [145, 0.1], [145, 0.1], [145, 0.1], [152, 0.8], [152, 0.8], [152, 0.8], [152, 0.8], [204, 1.71], [204, 1.71], [209, 1.86], [209, 1.86], [212, 1.92], [212, 1.92], [212, 1.92], [212, 1.92], [234, 1.65], [234, 1.65], [234, 1.55], [234, 1.55], [234, 1.55], [234, 1.55], [239, 1.96], [239, 1.96], [255, 1.69], [255, 1.69], [283, 2.05], [283, 2.05], [283, 2.05], [283, 2.05], [321, 1.81], [321, 1.81], [321, 1.81], [321, 1.81], [345, 1.3], [345, 1.3], [345, 1.06], [345, 1.06], [349, 1.87], [349, 1.87], [349, 1.87], [349, 1.87], [371, 1.48], [371, 1.48], [371, 1.48], [371, 1.48], [403, 1.14], [403, 1.14], [423, 1.63], [423, 1.63], [423, 1.63], [423, 1.63], [474, 1.08], [474, 1.08], [476, 1.11], [476, 1.11], [480, 1.83], [480, 1.83], [480, 1.83], [480, 1.83], [513, 1.72], [513, 1.72], [513, 1.72], [513, 1.72], [546, 1.59], [546, 1.59], [546, 1.59], [546, 1.59], [592, 1.44], [592, 1.44], [592, 1.44], [592, 1.44], [607, 1.29], [607, 1.29], [641, 1.32], [641, 1.32]]}, {"at": "L", "percent_of_zone": 75.0, "modes_as_cm-1_and_gruneisen_parameter": [[94, 0.0], [94, 0.0], [95, 0.0], [95, 0.0], [96, -0.3], [96, -0.3], [103, 0.4], [103, 0.4], [105, 0.0], [105, 0.0], [130, 1.1], [130, 1.1], [141, 1.3], [141, 1.3], [143, 1.3], [143, 1.3], [151, 1.4], [151, 1.4], [157, 0.9], [157, 0.9], [163, 1.2], [163, 1.2], [170, 1.09], [170, 1.09], [183, 1.58], [183, 1.58], [188, 1.56], [188, 1.56], [212, 1.85], [212, 1.85], [214, 1.71], [214, 1.71], [226, 1.92], [226, 1.92], [243, 1.91], [243, 1.91], [270, 1.47], [270, 1.47], [273, 1.63], [273, 1.63], [284, 1.51], [284, 1.51], [294, 1.8], [294, 1.8], [308, 1.6], [308, 1.6], [312, 1.85], [312, 1.85], [328, 1.64], [328, 1.64], [334, 1.66], [334, 1.66], [345, 1.65], [345, 1.65], [349, 1.61], [349, 1.61], [356, 1.63], [356, 1.63], [368, 1.68], [368, 1.68], [415, 1.62], [415, 1.62], [421, 1.52], [421, 1.52], [430, 1.61], [430, 1.61], [471, 1.35], [471, 1.35], [477, 1.54], [477, 1.54], [488, 1.69], [488, 1.69], [496, 1.49], [496, 1.49], [497, 1.79], [497, 1.79], [506, 1.73], [506, 1.73], [553, 1.5], [553, 1.5], [574, 1.33], [574, 1.33], [574, 1.34], [574, 1.34], [599, 1.4], [599, 1.4], [607, 1.38], [607, 1.38], [610, 1.38], [610, 1.38]]}]}, "measured": ["Measured: volume 13.86 Å³/atom (diffraction)."], "structure": {"cell": {"a": 6.288, "c": 12.27}, "sites": [["Y", "2a", 0, 0, 0], ["Y", "4b", "1/3", "2/3", 0.0356], ["In", "6c", 0.3334, 0, 0.2702], ["O", "2a", 0, 0, 0.3022], ["O", "4b", "1/3", "2/3", 0.2422], ["O", "6c", 0.3059, 0, 0.0991], ["O", "6c", 0.3622, 0, 0.4397]], "relaxed_in": "r²SCAN", "starting_structure": "a measured one from the Crystallography Open Database"}, "ground_state": {"method": "r²SCAN", "program": "dft", "energy_above_hull_meV_per_atom": 4, "magnetic_order": "none"}, "notes_on_the_results": {"notes": ["As a check, a set that samples the zone more coarsely (one special wavevector, in a supercell of 60 atoms) gives a mean coefficient of 6.8 × 10⁻⁶/K and a mean Grüneisen parameter of 1.32, both at 300 K. Along an axis the two sets' coefficients differ by up to 0.0 × 10⁻⁶/K. Both sets were chosen by the learned potentials PET-OMAD and PET-MAD, which give 7.3 and 6.8 × 10⁻⁶/K for the mean coefficient at 300 K, on structures that the potentials relaxed and DFT didn't.", "In the coarser set of wavevectors, the Grüneisen parameters of the groups of modes differ by up to 0.01, and their mean frequencies by up to 1%.", "Modes with a negative Grüneisen parameter cancel under 1% of what the rest adds to the mean coefficient. In the coarser set that share is 2%.", "In DFT the crystal has no imaginary mode at the wavevectors that were calculated for these numbers, near the volume that zero-point motion gives it. It is stable throughout the zone in the learned potentials PET-OMAD, PET-MAD and PET-OMat, on structures that the potentials relaxed and DFT didn't.", "A separate calculation of its harmonic spectrum, by frozen waves, found no imaginary mode at its own wavevectors.", "The remaining notes are on the crystal's structure and ground state.", "Learned potentials relaxed some other structures of this formula and put them higher, and DFT didn't calculate them, so one may still be lower."]}, "run_times": {"this_property": ["The learned potential PET-OMAD, relaxation, and quasi-harmonic phonons in supercells (30-atom unit cell): 10 min on 4 vCPUs (AMD EPYC).", "The learned potential PET-MAD, relaxation, and quasi-harmonic phonons in supercells (30-atom unit cell): 15 min on 4 vCPUs (AMD EPYC).", "The learned potential PET-OMat, relaxation, and quasi-harmonic phonons in supercells (30-atom unit cell): 9.3 min on 4 vCPUs (AMD EPYC).", "r²SCAN single point, 28 runs (30 atoms, 75 k-points): 26 to 48 s each on 4 vCPUs (AMD EPYC), summing to 15 min.", "r²SCAN single point, 240 runs (60 atoms): from 19 s (24 k-points, 528 eV cutoff) to 76 s (30 k-points) on 16 vCPUs, summing to 2.9 h.", "Together these used 49 vCPU-hours."]}}